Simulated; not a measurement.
{"formula": "Tm6UO12", "space_group": "R-3", "property": "phonon spectrum", "method": {"name": "harmonic phonons by finite displacements in r²SCAN", "program": "Our DFT code for the forces and phonopy 4.13 for the interpolation, with our own scripts for the force constants and sums", "known_error": "In our tests of r²SCAN on insulators without moments, the highest optical frequency at Γ, without any longitudinal shift, was typically 1.3% from the measured one (91 crystals) and the entropy at 298 K 1.2% (62), with nine in ten within about 6 and 4%, but one soft polar mode was 30% too low."}, "notes": ["The force constants are from frozen waves at 4 distinct wavevectors, on a superlattice that is at least 12 Å across.", "The LO–TO splitting is from Born charges and ε∞ found by perturbation theory in our DFT code with r²SCAN.", "The sums over the modes are given whether or not the crystal survives to each temperature, and leave out anharmonicity and thermal expansion.", "The sums also lack the part of the 4f electrons that are held in the core.", "An instability between the calculated wavevectors could be missed, as could a weak one to a uniform strain.", "The Debye temperature is that of a Debye spectrum with the same mean frequency, and can lie far from the usual one, which rests on the sound waves.", "The dispersion's lines are in the reciprocal axes of the conventional cell, and run from Γ up to the wave that doubles the primitive cell. A point with * is interpolated, which is least sure for the lowest branches, and can make a real mode imaginary. At ζ = 0 the longitudinal modes have their shift for that direction.", "Wavevectors q are in the reciprocal axes of the conventional cell. After ≡ comes the shortest equivalent one.", "The vibrations are calculated without spin–orbit coupling, which can shift them with such heavy atoms.", "Our tests of these vibrations against measurement had no crystal with a partly filled 4f shell in the core.", "The remaining notes are on the crystal's structure and ground state.", "Tm is calculated as trivalent, with its 4f electrons held in the core, so their moment and levels are left out. Its PAW file is pslibrary's, regenerated with an added f projector that was set by agreement with VASP.", "Tm's empty 4f level may really lie below the conduction band, and narrow the gap.", "Where empty 5f levels set the gap, that in r²SCAN can be far narrower than a hybrid functional's, and we haven't tested it against measurement.", "With spin–orbit coupling a gap in r²SCAN is usually too narrow, so it needn't be nearer the real one than the gap without.", "The ground state's values with spin–orbit coupling are our DFT code's without it, plus the changes that VASP finds in r²SCAN, since our DFT code can't add it with our PAW files that hold 4f electrons in the core."], "caution": "The crystal's structure or ground state is in some doubt; see the notes after the results.", "structure": {"cell": {"a": 9.787, "c": 9.18}, "sites": [["Tm", "18f", 0.0356, 0.2499, 0.6403], ["U", "3a", 0, 0, 0], ["O", "18f", 0.029, 0.2187, 0.3964], ["O", "18f", 0.0331, 0.1976, 0.8851]], "relaxed_in": "r²SCAN", "starting_structure": "a calculated one from the Open Quantum Materials Database"}, "values": {"has_imaginary_modes": false, "highest_frequency_cm-1": 742, "optical_frequencies_at_gamma_cm-1": [89, 89, 102, 106, 106, 117, 123, 125, 125, 128, 142, 142, 157, 171, 171, 184, 190, 190, 243, 250, 250, 258, 258, 270, 327, 327, 336, 349, 349, 354, 377, 380, 380, 392, 392, 392, 407, 407, 412, 417, 417, 473, 513, 518, 518, 525, 535, 535, 585, 585, 587, 636, 636, 741], "frequencies_at_zone_boundary_cm-1": {"q = (0, 1/2, 1) ≡ (1/2, 1/2, 0)": [47, 73, 83, 88, 96, 96, 101, 103, 113, 119, 121, 131, 134, 142, 151, 158, 159, 178, 179, 193, 200, 201, 224, 258, 260, 280, 303, 312, 325, 326, 336, 347, 348, 357, 368, 383, 387, 390, 399, 410, 417, 448, 455, 465, 472, 489, 508, 511, 531, 554, 566, 598, 617, 624, 624, 677, 738], "q = (0, 0, 3/2) ≡ (0, 1, 1/2)": [61, 67, 67, 96, 106, 110, 110, 111, 111, 114, 114, 124, 124, 130, 157, 157, 170, 178, 178, 188, 199, 205, 227, 227, 267, 267, 288, 312, 312, 313, 351, 351, 367, 376, 376, 384, 384, 388, 394, 413, 413, 442, 450, 450, 477, 477, 498, 523, 523, 556, 559, 598, 636, 636, 651, 651, 735], "q = (1/2, 0, 1/2)": [69, 69, 72, 73, 85, 94, 96, 103, 118, 120, 123, 128, 133, 137, 143, 155, 164, 172, 184, 191, 201, 214, 250, 258, 260, 269, 292, 315, 322, 331, 340, 354, 354, 355, 373, 385, 394, 394, 397, 413, 421, 446, 447, 465, 475, 496, 502, 528, 542, 547, 555, 592, 596, 628, 634, 668, 740]}, "dispersion_cm-1": {"(ζ, 0, 0)": {"ζ = 0": [0, 0, 0, 89, 89, 102, 106, 112, 117, 123, 125, 125, 128, 142, 152, 157, 171, 176, 184, 190, 190, 243, 250, 252, 259, 259, 270, 327, 327, 336, 349, 354, 373, 377, 380, 392, 392, 392, 398, 407, 407, 412, 417, 473, 498, 513, 518, 518, 525, 535, 565, 585, 587, 636, 636, 676, 741], "ζ = 3/4*": [60, 69, 79, 88, 91, 95, 103, 104, 113, 119, 125, 127, 134, 139, 150, 158, 160, 169, 189, 190, 202, 208, 231, 238, 272, 288, 290, 317, 322, 324, 342, 345, 359, 364, 365, 379, 385, 392, 397, 412, 425, 444, 447, 463, 467, 490, 500, 519, 523, 551, 571, 599, 611, 624, 642, 669, 738], "ζ = 3/2": [47, 73, 83, 88, 96, 96, 101, 103, 113, 119, 121, 131, 134, 142, 151, 158, 159, 178, 179, 193, 200, 201, 224, 258, 260, 280, 303, 312, 325, 326, 336, 347, 348, 357, 368, 383, 387, 390, 399, 410, 417, 448, 455, 465, 472, 489, 508, 511, 531, 554, 566, 598, 617, 624, 624, 677, 738]}, "(ζ, ζ, 0)": {"ζ = 0": [0, 0, 0, 89, 89, 102, 106, 112, 117, 123, 125, 125, 128, 142, 152, 157, 171, 176, 184, 190, 190, 243, 250, 252, 259, 259, 270, 327, 327, 336, 349, 354, 373, 377, 380, 392, 392, 392, 398, 407, 407, 412, 417, 473, 498, 513, 518, 518, 525, 535, 565, 585, 587, 636, 636, 676, 741], "ζ = 1/3*": [43, 63, 75, 92, 93, 101, 101, 104, 116, 117, 119, 128, 130, 136, 154, 159, 164, 178, 178, 192, 197, 214, 229, 254, 263, 277, 291, 316, 326, 329, 337, 349, 354, 359, 368, 377, 389, 396, 399, 412, 416, 440, 456, 458, 481, 492, 503, 517, 537, 542, 571, 597, 607, 623, 632, 676, 740], "ζ = 1/2": [47, 73, 83, 88, 96, 96, 101, 103, 113, 119, 121, 131, 134, 142, 151, 158, 159, 178, 179, 193, 200, 201, 224, 258, 260, 280, 303, 312, 325, 326, 336, 347, 348, 357, 368, 383, 387, 390, 399, 410, 417, 448, 455, 465, 472, 489, 508, 511, 531, 554, 566, 598, 617, 624, 624, 677, 738]}, "(0, 0, ζ)": {"ζ = 0": [0, 0, 0, 89, 89, 104, 106, 106, 117, 123, 125, 125, 130, 142, 142, 157, 171, 171, 185, 190, 190, 250, 250, 259, 259, 270, 272, 327, 327, 349, 349, 354, 355, 380, 380, 392, 392, 392, 406, 407, 407, 417, 417, 473, 493, 518, 518, 525, 535, 535, 542, 585, 585, 636, 636, 653, 741], "ζ = 3/4*": [69, 69, 74, 87, 92, 92, 95, 95, 120, 123, 123, 137, 137, 137, 142, 153, 156, 156, 196, 197, 197, 220, 235, 235, 285, 285, 301, 321, 321, 321, 338, 338, 367, 367, 371, 383, 387, 387, 405, 405, 421, 452, 452, 452, 463, 500, 500, 526, 526, 542, 561, 604, 604, 621, 654, 654, 737], "ζ = 3/2": [61, 67, 67, 96, 106, 110, 110, 111, 111, 114, 114, 124, 124, 130, 157, 157, 170, 178, 178, 188, 199, 205, 227, 227, 267, 267, 288, 312, 312, 313, 351, 351, 367, 376, 376, 384, 384, 388, 394, 413, 413, 442, 450, 450, 477, 477, 498, 523, 523, 556, 559, 598, 636, 636, 651, 651, 735]}}, "density_of_states": {"bin_width_cm-1": 40, "percent_of_modes": [0, 5, 12, 11, 8, 4, 5, 4, 9, 10, 5, 6, 5, 4, 4, 4, 2, 0, 2]}, "mean_frequency_cm-1": 319, "mean_frequency_by_element_cm-1": {"Tm": 142, "U": 176, "O": 419}, "debye_temperature_of_the_mean_frequency_K": 611, "widest_gap_cm-1": 58, "branch_groups": [{"branches": 27, "range_cm-1": [0, 303], "kinetic_energy_percent": {"Tm": 65, "O": 26}}, {"branches": 29, "range_cm-1": [312, 677], "kinetic_energy_percent": {"O": 97}}, {"branches": 1, "range_cm-1": [735, 742], "kinetic_energy_percent": {"O": 100}}], "zero_point_energy_meV_per_atom": 59.3, "vibrational_free_energy_meV_per_atom": {"50 K": 59, "100 K": 57, "200 K": 46, "298 K": 27, "600 K": -69, "1000 K": -252}, "vibrational_entropy_J_per_K_mol_atoms": {"50 K": 1.8, "100 K": 6.2, "200 K": 14.9, "298 K": 22.2, "600 K": 37.5, "1000 K": 49.8}, "isochoric_heat_capacity_J_per_K_mol_atoms": {"50 K": 3.9, "100 K": 9.1, "200 K": 16.3, "298 K": 19.9, "600 K": 23.4, "1000 K": 24.4}, "isochoric_specific_heat_at_298_K_J_per_g_K": 0.263, "mean_on_site_force_constant_N_per_m": {"Tm": 253, "U": 675, "O": 185}, "rms_displacement_along_one_axis_at_298_K_Å": {"Tm": 0.065, "U": 0.053, "O": 0.081}, "rms_displacement_along_one_axis_at_0_K_Å": {"Tm": 0.03, "U": 0.024, "O": 0.055}, "rms_displacement_by_axis_at_298_K_Å": {"Tm": {"c": 0.063, "perpendicular to c": 0.066}, "U": {"c": 0.054, "perpendicular to c": 0.052}, "O": {"c": 0.077, "perpendicular to c": 0.083}}}, "ground_state": {"method": "r²SCAN", "program": "our DFT code", "energy_above_hull_meV_per_atom": 0, "magnetic_order_without_4f_moments": "none"}, "notes_on_the_results": {"notes": ["The optical frequencies at Γ are without the shift of the longitudinal modes, which takes none above the highest.", "The zone's boundary is listed only where a wave doubles the cell. The softest mode there has 84% of its kinetic energy on Tm and 16% on O. O moves furthest.", "The remaining notes are on the crystal's structure and ground state.", "The ground state's band edges weren't searched for again with spin–orbit coupling, so its gap with that may be too wide."]}, "run_times": {"this_property": ["Our DFT code, r²SCAN single point (19 atoms, 128 k-points): 25 s on 4 vCPUs (AMD EPYC).", "Our DFT code, r²SCAN single point, 91 runs: from 18 s (19 atoms, 128 k-points) to 56 s (38 atoms, 64 k-points) on 16 vCPUs (AMD EPYC), summing to 60 min.", "Our DFT code, r²SCAN DFPT permittivity and Born charges with their ground state (19 atoms, 81 k-points, 200-point k-mesh for the field's response in a reduced basis): 3.1 min on 16 vCPUs (AMD EPYC).", "phonopy, phonon spectrum and thermal properties from given force constants (19 atoms): 4 s on 4 vCPUs (AMD EPYC).", "phonopy, phonon density of states from given force constants (19 atoms): 3 s on 4 vCPUs (AMD EPYC).", "phonopy, phonon dispersion from given force constants (19 atoms): 2 s on 4 vCPUs (AMD EPYC).", "Together these used 17 vCPU-hours."]}}